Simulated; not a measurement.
{"formula": "MgZnSe2", "space_group": "P3m1", "property": "point defect", "of": {"defect": "Mn on Mg's site"}, "method": {"name": "r²SCAN+rVV10 supercell at one k-point, searched from several starting structures in PBEsol, corrected for its size, and set against HSE06's band edges", "program": "VASP 6.6.1, with our DFT code for the band edges and the permittivity, and pydefect 0.10.1 for the correction", "known_error": "Twenty-nine levels of Ti to Cu, nearly all in tetrahedral semiconductors, were 0.2 eV from measured ones on average, but both in gaps of over 3.5 eV were 0.8 too high; formation energies were 0.5 eV off for Schottky and Frenkel pairs, nearly all in halides, and a like calculation of neutral oxygen vacancies was 0.8 eV off."}, "notes": ["Charges from +3 to −1 were calculated, in a supercell of 48 atoms whose images lie 10.6 Å apart. There, at one mean-value k-point, away from Γ, VASP relaxed 27 defect structures with PBEsol, and then, with r²SCAN+rVV10, the best at each charge that the defect held. A relaxation stops, often at its first step in the second functional, once it is predicted to gain under 4 meV more in the first or 8 meV in the second, and that gain is counted. One that runs out of steps may have up to 50 meV left. The size correction (after Kumagai and Oba) uses a static permittivity of 8.0 to 8.1 by axis.", "The remaining notes are on the crystal's structure and ground state.", "The gap in r²SCAN+rVV10 is typically 20 to 30% too narrow, by our tests."], "caution": "Some of these results are doubtful; see the notes after them.", "structure": {"cell": {"a": 4.086, "c": 6.706}, "sites": [["Mg", "1a", 0, 0, 0], ["Zn", "1b", "1/3", "2/3", 0.4989], ["Se", "1a", 0, 0, 0.6157], ["Se", "1b", "1/3", "2/3", 0.1341]], "relaxed_in": "r²SCAN+rVV10", "starting_structure": "a calculated one from the Open Quantum Materials Database"}, "values": {"host_band_gap_eV": 2.77, "stable_charges": [0], "further_charges_may_be_stable": true, "transition_levels": [], "formation_energy_with_fermi_level_at_valence_band_top_eV": {"+2": 0.65, "0": 0.04}, "formation_energy_with_fermi_level_in_mid_gap_eV": 0.04, "growth_for_these_energies": {"favours_the_defect": "most", "chemical_potentials_from_elements_at_0_K_eV": {"Mn": -1.67, "Mg": -2.75}, "in_equilibrium_with": ["the phases into which the crystal would decompose, in its place", "solid MgSe from the Materials Project", "solid MnSe from the Materials Project"]}, "unpaired_electrons": {"0": 5}}, "ground_state": {"method": "r²SCAN+rVV10", "program": "our DFT code", "energy_above_hull_meV_per_atom": 33, "magnetic_order": "none"}, "notes_on_the_results": {"notes": ["Aligned by the mean electrostatic potential, HSE06's valence-band top lies 0.33 eV below r²SCAN+rVV10's, and its conduction-band bottom 0.21 eV above r²SCAN+rVV10's, whose gap is 2.23 eV with the supercell's settings. Unless it is said below, a deep level stays put while those edges move, so its depth changes by that edge's shift.", "The defect is neutral at every Fermi level, with no level in the gap. No positive state was found to be stable in the gap (though the crossing (+1/0) lies only 0.10 eV inside the valence band).", "At a charge of 0, with five unpaired electrons and 97% of the atoms' spin on one Mn, it has 4 Se at 2.53 to 2.55 Å, where Mg had 4 Se at 2.52 to 2.58 Å.", "These energies put the crystal 33 meV per atom above its competing phases of other formulas, so it is taken as level with them, which narrows the chemical potentials' range or fixes them.", "Where Mn has a partly filled d or f shell, its levels are less sure, since r²SCAN misplaces such a shell. At a charge of +1 the defect misses being stable only because an empty level with a wide orbital is taken to move with the valence-band top. If that level is really the defect's own, the defect may turn positive in the gap after all.", "These numbers aren't settled, and are only for information. With the Fermi level at the valence-band top, the formation energy came out at 0.15 eV at a charge of +1.", "With the Fermi level at the valence-band top, the formation energy is 1.33 eV at a charge of +3 and 3.94 eV at −1. By these runs those charges are never stable, and in a larger cell the defect may not keep them.", "Elemental Mn is taken as antiferromagnetic, body-centred cubic δ-Mn. That came out below α-Mn, the real form at room temperature, in the collinear magnetic orders that we calculated.", "At a charge of +2, where it isn't stable, the last carriers may be the band's own, which only so small a cell holds near the defect. Only the nearest neighbours are listed, so longer bonds may be left out. HSE06 often makes so wide a gap too narrow, by a few tenths of an eV or, in the widest, by over 2 eV, so levels may lie further from one edge or both than is given, and one just inside the true gap may be missed. The edges' error also passes into the formation energies of charged states, and of those with a shallow or localised carrier.", "The remaining notes are on the crystal's structure and ground state.", "Another structure of this formula, one from Alexandria in space group Pna2_1, lies 9 meV per atom below the crystal."]}, "run_times": {"this_property": ["Our DFT code, r²SCAN single point, 2 runs (4 atoms): 5 s (450 k-points) and 6 s (144 k-points) on 4 vCPUs (AMD EPYC).", "Our DFT code, r²SCAN single point with band energies, 2 runs (4 atoms, 144 k-points): 4 s (bands at 4 k-points) and 6 s (bands at 82 k-points) on 4 vCPUs (AMD EPYC).", "Our DFT code, HSE06 single point (4 atoms, 144 k-points): 14 s on 16 vCPUs (AMD EPYC).", "Our DFT code, r²SCAN single point with band energies (4 atoms, 240 k-points, bands at 4 k-points): 7 s on 4 vCPUs (AMD EPYC).", "Our DFT code, r²SCAN DFPT Γ-point phonons, permittivity and Born charges with their ground state (4 atoms, 196 k-points, further k-points of its own for the field's response): 58 s on 4 vCPUs (AMD EPYC).", "pydefect, finite-size charge corrections, 27 runs: 2 to 3 s each on 4 vCPUs (AMD EPYC), summing to 55 s.", "Its runs, timed or not, include those on the perfect crystal, and any on an element, but not those behind its hull of competing phases."]}}